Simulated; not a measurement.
{"subject": "Diffusion of one Cu adatom on Co(0001) with Sb in a quarter of its top layer", "series": ["Adatoms on Co(0001) with Sb in a quarter of its top layer, in which the adatom changes", "Cu adatoms on Co(0001), with a solute in a quarter of its top layer, in which the solute changes"], "substrate": "The cell has Co₆₀Sb₄ and one adatom, in 10.06 × 10.06 Å at 60°, and is 22.0 Å high. It was cut from the hcp crystal (a = 2.516 Å in RPBE, and r²SCAN+rVV10's c/a of 1.626), with close-packed rows along x, and its lowest 32 atoms are held. The added element's arrangement is a chosen model, p(2×2), and wasn't compared with others, such as mixed, clustered or misfitted ones. In RPBE the slab's moments of over 0.3 μB are all parallel. The clean slab was relaxed in each semilocal method, also from one random shake, which found nothing lower by over 0.02 eV. No other reconstruction was tried, whatever the real face does.", "method": {"RPBE": "Plane-wave PAW in the DFT code, with a cutoff of 420 eV (the middle of a smooth one), 3 × 3 k-points centred on Γ, Gaussian smearing of 0.15 eV extrapolated to zero, and a dipole correction. Spin is collinear, with a free moment. Each site and saddle is converged to 0.03 eV/Å on DFT's own forces, and each saddle's DFT curvature along its path is negative or nearly zero, unless a doubt says otherwise. Forces had an SCF tolerance of 1e-6 eV an atom, which is looser than the default. Each energy had the default, and the program's search for lower electronic states. In a magnetic slab that search keeps the order of the slab's moments.", "r²SCAN+rVV10": "Converged in the same way at its own lattice constant (-2.1%), with a cutoff of 510 eV. Its points began at RPBE's, and it had no search of its own for other sites or paths.", "search": "The learned potential PET-OMat-S v1.0.0, corrected to this case's 32 RPBE points, proposed the structures. From 9 unlike places it found 3 sites and traced 1 path between sites, and 5 exchanges with one surface atom, of which DFT followed the lowest if it came within about 0.6 eV of the hops. Every energy here is DFT's, but which sites a saddle joins, and the stability of each point in other directions, rest on that corrected potential.", "left_out": "The energies have no zero-point or thermal part, and no spin–orbit coupling. The cell is neutral, and the surface has no defects but those named."}, "known_errors": ["No measurement on a strained, capped, alloyed or partly covered metal was compared. Against 87 measured barriers on flat faces, mostly of metals, r²SCAN+rVV10's median error is 26% (0.08 eV), more often too high than too low, which misses our mark of 20%. Between cases that share an adatom or a substrate and differ by over 0.1 eV, it has the right order in 169 of 186 pairs, with a mean error of 47% of the mean difference. The measurements have errors too, and those of different laboratories sometimes differ severalfold. On the 67 that all three have, the median errors are 25% in r²SCAN+rVV10, 26% in PBEsol and 19% in RPBE.", "Against 26 measured adsorption energies of metal atoms, nearly all on metals, r²SCAN+rVV10's median error is 26% (0.53 eV; always guessing the measured median gives 15%), and it binds too strongly in 21. That misses our mark of 10%.", "A harder search from other starts, begun on another potential, was made for 24 random cases of this sort. It changed none of 31 barriers by over 0.03 eV, and 2 more had a value in only one of the searches. Rearranged structures are only met by chance, and it met one over 0.1 eV below the usual search's lowest in 1 of those cases. In one its lowest site was 1.6 eV (20%) higher.", "In 15 random cases on flat metals, two more layers with a finer k-mesh and more vacuum changed barriers by a mean of 0.01 eV (2% of their mean size) and at most 0.03 eV, and adsorption energies by a mean of 0.04 eV (1% or less of their mean size) and at most 0.14 eV. In 1 case the larger cell gave no barrier. In one more the two cells' lowest sites were unlike structures, 2.8 eV apart.", "In 11 random cases on flat metals, a wider cell changed barriers by a mean of 0.01 eV (3% of their mean size) and at most 0.07 eV, and adsorption energies by a mean of 0.04 eV (1% of their mean size) and at most 0.11 eV. In one more the two cells' lowest sites were unlike structures, 1.1 eV apart."], "meanings": "An adsorption energy is from the clean slab and the free atom, and is negative where the atom binds. A barrier for hopping is the highest saddle on the lowest route that was found from the adatom's lowest site to a copy of it, less that site's energy. A structure counts as rearranged, and not as a site, if an atom of the slab has left its place, or if the adatom lies over 2 Å below where it would touch the slab from above (by covalent radii). In an exchange the adatom takes a surface atom's place, and that atom becomes the adatom. Its barrier also counts from the lowest site.", "doubts": ["Some of these results are doubtful; see the notes after them."], "energies_eV": {"barrier for hopping, in the easiest direction": {"RPBE": 0.301, "r²SCAN+rVV10": 0.337}, "barrier for exchange with a surface atom": {"RPBE": 0.793, "r²SCAN+rVV10": 0.954}, "adsorption energy": {"RPBE": -2.185, "r²SCAN+rVV10": -2.991}}, "rates_per_second": {"about": "At 25, 100, 250 and 400 °C, for crossing one copy of that saddle from the site that its barrier counts from, by transition-state theory with no tunnelling or recrossing. Every method takes RPBE's prefactors, which treat the adatom alone, on a held slab, as a quantum harmonic oscillator. The prefactors haven't been checked against measurements, and an error of 0.1 eV in a barrier changes a rate 49-fold at 25 °C and 5.6-fold at 400 °C.", "hopping, in the easiest direction": {"prefactor": "1.7e12, 1.7e12, 1.7e12, 1.7e12 (from vibrations of 2.2, 2.2 and 4.9 THz at the site, and 2.9 and 4.9 THz across the saddle)", "RPBE": "1.4e7, 1.5e8, 2.2e9, 9.7e9", "r²SCAN+rVV10": "3.5e6, 4.9e7, 9.8e8, 5.2e9"}, "exchange with a surface atom": {"prefactor": "1.7e12, 1.7e12, 1.7e12, 1.7e12 (assumed to be that for hopping in the easiest direction, so these rates may be tenfold off or more)", "RPBE": "6.8e-2, 3.4e1, 4.0e4, 2.0e6", "r²SCAN+rVV10": "1.3e-4, 2.3e-1, 1.1e3, 1.2e5"}}, "routes_in_RPBE": {"barrier for hopping, in the easiest direction": "Routes of this height span the whole plane. On the corrected potential one of them has 2 moves, of 2.9 and 2.9 Å, and advances by (-2.5, -4.3) Å.", "barrier for exchange with a surface atom": "On the corrected potential the Sb atom that is pushed out ends 4.5 Å from where the adatom was."}, "sites_and_saddles_in_RPBE": {"lowest site": {"place": "an hcp hollow (above an atom of the second layer)", "nearest_neighbours_A": "3 Co at 2.48, 3 Sb at 3.04", "height_over_the_clean_slab's_outermost_atom_A": 1.04, "most_displaced_atom_of_the_slab": "Sb, by 0.12 Å", "adatom's_Bader_charge_e": 0.05, "adatom's_Hirshfeld_moment_muB_along_the_top_layer's": 0.07, "change_in_the_work_function_eV": -0.25, "atoms_around_the_adatom_A": "Cu 0.00 0.00 0.00; Co 1.28 -0.74 -1.98; Co 0.00 1.48 -1.98; Co -1.29 -0.74 -1.98; Sb 2.50 1.44 -0.95; Sb 0.00 -2.89 -0.95; Sb -2.50 1.44 -0.95; Co 0.00 0.00 -3.95"}, "saddle of the hop": {"energy_over_the_lowest_site_eV": 0.301, "place": "the site atop an atom", "nearest_neighbours_A": "1 Co at 2.35, 2 Sb at 2.72", "height_over_the_clean_slab's_outermost_atom_A": 1.29, "most_displaced_atom_of_the_slab": "Sb, by 0.20 Å", "adatom's_Bader_charge_e": 0.09, "adatom's_Hirshfeld_moment_muB_along_the_top_layer's": 0.06, "change_in_the_work_function_eV": -0.25, "adatom's_rough_share_of_the_motion_along_the_path": 0.97, "atoms_around_the_adatom_A": "Cu 0.00 0.00 0.00; Co 0.01 -0.01 -2.35; Sb 1.24 2.15 -1.10; Sb -1.24 -2.15 -1.10; Co 1.22 -2.17 -2.22; Co 2.49 0.03 -2.22; Co -2.49 -0.03 -2.23; Co -1.22 2.17 -2.23"}, "saddle of the exchange": {"energy_over_the_lowest_site_eV": 0.793, "nearest_neighbours_A": "1 Co at 2.38, 1 Co at 2.39, 1 Sb at 2.46", "height_over_the_clean_slab's_outermost_atom_A": 0.67, "most_displaced_atom_of_the_slab": "Sb, by 1.58 Å, with its neighbours 1 Cu at 2.46, 1 Co at 2.53, 1 Co at 2.54 Å", "adatom's_Bader_charge_e": -0.05, "adatom's_Hirshfeld_moment_muB_along_the_top_layer's": 0.04, "change_in_the_work_function_eV": -0.02, "adatom's_rough_share_of_the_motion_along_the_path": 0.6, "atoms_around_the_adatom_A": "Cu 0.00 0.00 0.00; Co 1.28 1.07 -1.70; Co -1.30 1.06 -1.70; Sb -0.03 -2.44 0.30; Co 2.23 -1.20 -1.54; Co -2.27 -1.20 -1.54; Co -0.02 3.20 -1.58; Co 1.22 -0.47 -3.57; Co -1.25 -0.47 -3.57; Co -0.02 1.73 -3.63; Co 1.27 -3.47 -1.62; Sb 2.47 3.14 -0.57; Co -1.31 -3.47 -1.62; Sb -2.51 3.15 -0.58; Co 3.70 1.02 -1.62; Co -3.73 1.02 -1.62"}, "end of the exchange": {"nearest_neighbours_A": "2 Co at 2.49, 2 Co at 2.50, 2 Co at 2.57, 1 Sb at 2.58, 2 Co at 2.58, 1 Co at 2.61", "height_over_the_clean_slab's_outermost_atom_A": -0.78, "most_displaced_atom_of_the_slab": "Sb, by 2.01 Å, with its neighbours 2 Co at 2.54, 1 Cu at 2.58 Å", "place": "in the place of the atom that it pushed out", "adatom's_Bader_charge_e": -0.16, "adatom's_Hirshfeld_moment_muB_along_the_top_layer's": 0.07, "change_in_the_work_function_eV": 0.03, "atoms_around_the_adatom_A": "Cu 0.00 0.00 0.00; Co 1.26 2.14 -0.19; Co -1.26 2.14 -0.20; Co -2.50 -0.03 -0.17; Co 2.50 -0.03 -0.17; Co 1.25 0.68 -2.13; Co -1.25 0.68 -2.13; Sb 0.00 -1.66 1.97; Co 1.30 -2.22 -0.14; Co -1.30 -2.22 -0.14; Co 0.00 -1.50 -2.13; Co 0.00 2.87 -2.16; Co 2.51 -1.49 -2.15; Co -2.52 -1.49 -2.15; Co 0.00 -0.04 -4.19"}, "other site 1": {"energy_over_the_lowest_site_eV": 0.006, "place": "an fcc hollow (above no atom of the second layer)", "nearest_neighbours_A": "3 Co at 2.48, 3 Sb at 3.05", "height_over_the_clean_slab's_outermost_atom_A": 1.06, "most_displaced_atom_of_the_slab": "Sb, by 0.11 Å", "adatom's_Bader_charge_e": 0.06, "adatom's_Hirshfeld_moment_muB_along_the_top_layer's": 0.05, "change_in_the_work_function_eV": -0.26, "atoms_around_the_adatom_A": "Cu 0.00 0.00 0.00; Co 1.27 0.73 -2.00; Co 0.00 -1.47 -2.00; Co -1.27 0.73 -2.00; Sb 2.50 -1.45 -0.98; Sb 0.00 2.89 -0.98; Sb -2.51 -1.45 -0.98"}}, "clean_surface": {"work_function_eV": {"RPBE": 4.28, "r²SCAN+rVV10": 4.52}, "largest_Hirshfeld_moment_of_an_atom_muB": {"RPBE": 1.8, "r²SCAN+rVV10": 1.83}}, "free_atom": {"moment_muB": {"RPBE": 1.0, "r²SCAN+rVV10": 1.0}}, "notes_on_the_results": {"doubts": ["For the end of the exchange, the program warned in RPBE that it couldn't confirm the electronic state as the lowest."]}, "run_times": ["r²SCAN+rVV10 relaxation of a bulk metal in the DFT code (2 atoms): 14 s on 8 vCPUs (AMD EPYC).", "r²SCAN+rVV10 relaxation of a clean slab (64 atoms): 361 s on 16 vCPUs (AMD EPYC).", "RPBE relaxation of a bulk metal in the DFT code (2 atoms): 13 s on 8 vCPUs (AMD EPYC).", "RPBE relaxation of a clean slab, 2 runs (64 atoms): 40 to 179 s each on 16 vCPUs (AMD EPYC, Intel Xeon).", "search for sites and paths on the learned potential PET-OMat-S v1.0.0 (65 atoms): 186 s on 8 vCPUs (AMD EPYC).", "RPBE single points that steer the search in the DFT code, 8 runs (65 atoms): 66 to 322 s each on 16 vCPUs (AMD EPYC, Intel Xeon).", "search for sites and paths on the learned potential PET-OMat-S v1.0.0, corrected to the DFT points so far, 7 runs (65 atoms): 215 to 311 s each on 8 vCPUs (AMD EPYC).", "RPBE points that settle a minimum, and its search for lower states, in the DFT code, 3 runs (65 atoms): 204 to 382 s each on 16 vCPUs (AMD EPYC, Intel Xeon).", "RPBE points that settle a saddle, and its search for lower states, in the DFT code, 3 runs (65 atoms): 282 to 594 s each on 16 vCPUs (AMD EPYC, AMD EPYC 9755, Intel Xeon 6975P-C).", "RPBE single point of a clean slab, with the search for lower states, in the DFT code (64 atoms): 169 s on 16 vCPUs (AMD EPYC).", "RPBE states of a free atom in the DFT code (1 atoms): 11 s on 8 vCPUs (AMD EPYC).", "RPBE single points for the adatom's vibrations in the DFT code, 2 runs (65 atoms): 233 to 444 s each on 16 vCPUs (AMD EPYC, AMD EPYC 9755).", "r²SCAN+rVV10 single point of a clean slab, with the search for lower states, in the DFT code (64 atoms): 656 s on 16 vCPUs (AMD EPYC).", "r²SCAN+rVV10 states of a free atom in the DFT code (1 atoms): 30 s on 8 vCPUs (AMD EPYC).", "r²SCAN+rVV10 points that settle a minimum, and its search for lower states, in the DFT code, 2 runs (65 atoms): 509 to 683 s each on 16 vCPUs (AMD EPYC, AMD EPYC 9755).", "r²SCAN+rVV10 points that settle a saddle, and its search for lower states, in the DFT code, 2 runs (65 atoms): 814 to 1,421 s each on 16 vCPUs (Intel Xeon).", "RPBE points that settle a minimum, and its search for lower states, in the DFT code (65 atoms): 53 s on one H100.", "r²SCAN+rVV10 points that settle a saddle, and its search for lower states, in the DFT code (65 atoms): 59 s on one H100."]}